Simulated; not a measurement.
{"formula": "La3Cr2N6", "space_group": "I4/mmm", "property": "Raman spectrum", "method": {"name": "harmonic modes at Γ, from force constants by displacements in r²SCAN", "program": "The DFT code, with our own scripts for the modes and their symmetries", "known_error": "In our tests on 8 metals, half of 23 measured Raman lines were met within 2.1%, but three were 13 to 15% off; none of those crystals had an imaginary mode at Γ."}, "notes": ["Only a few kinds of bond are examined in naming a mode's motion, so it may also stretch others.", "The lines' areas aren't calculated.", "Scattering by magnons is left out.", "A negative frequency is an imaginary one.", "The k-points can move a metal's low modes far: in our tests a denser mesh raised one by half in one metal, and made a large imaginary one real in another.", "Wavevectors q are in the reciprocal axes of the conventional cell.", "The remaining notes are on the crystal's structure and ground state.", "r²SCAN can give a metal moments that are too large, or that the real one lacks, and can choose the wrong order."], "caution": "Some of these results are doubtful; see the notes after them.", "structure": {"cell": {"a": 3.846, "c": 20.055}, "sites": [["La", "2a", 0, 0, 0], ["La", "4e", 0, 0, 0.1802], ["Cr", "4e", 0, 0, 0.3982], ["N", "4e", 0, 0, 0.3066], ["N", "8g", 0, 0.5, 0.0866]], "relaxed_in": "r²SCAN", "starting_structure": "a calculated one from the Materials Project"}, "values": {"lines_allowed_by_symmetry": 10, "strongest_line_cm-1": null, "strongest_line_percent_of_area": null, "strongest_line_efficiency_1e-9_per_cm_per_sr": null, "total_efficiency_1e-9_per_cm_per_sr": null, "lines": [{"frequency_cm-1": -67, "symmetry": "Eg", "kinetic_energy_and_motion": "Cr 55%, N 37%; stretches Cr–N"}, {"frequency_cm-1": 105, "symmetry": "Eg", "kinetic_energy_and_motion": "La 72%, N 27%"}, {"frequency_cm-1": 149, "symmetry": "A1g", "kinetic_energy_and_motion": "La 98%"}, {"frequency_cm-1": 188, "symmetry": "Eg", "kinetic_energy_and_motion": "N 43%, Cr 38%, La 20%"}, {"frequency_cm-1": 217, "symmetry": "A1g", "kinetic_energy_and_motion": "Cr 83%, N 16%"}, {"frequency_cm-1": 304, "symmetry": "B1g", "kinetic_energy_and_motion": "N 100%"}, {"frequency_cm-1": 329, "symmetry": "Eg", "kinetic_energy_and_motion": "N 93%"}, {"frequency_cm-1": 462, "symmetry": "A1g", "kinetic_energy_and_motion": "N 89%"}, {"frequency_cm-1": 547, "symmetry": "Eg", "kinetic_energy_and_motion": "N 100%; stretches Cr–N"}, {"frequency_cm-1": 640, "symmetry": "A1g", "kinetic_energy_and_motion": "N 92%; stretches Cr–N"}], "optical_modes_by_where_symmetry_allows_them": {"Raman": "4A1g + B1g + 5Eg", "infrared": "4A2u + 5Eu", "neither Raman nor infrared": "B2u"}}, "ground_state": {"method": "r²SCAN", "program": "dft", "energy_above_hull_meV_per_atom": 111, "magnetic_order": "antiferromagnetic"}, "notes_on_the_results": {"notes": ["In frozen waves, with the same functional and other k-points, the mode nearest to the one at 67i cm⁻¹ lies at 57i, so that frequency is doubtful.", "In r²SCAN the crystal has no gap, so any laser would be in resonance.", "An imaginary frequency means that in r²SCAN the crystal would distort along that vibration. Moving the atoms along the vibration at 117i cm⁻¹ would lower the space group to Imm2 or Fmm2, or further, depending on how its components are combined.", "An imaginary mode, Eu at 117i cm⁻¹, isn't Raman-active, and so isn't among the lines.", "Its harmonic spectrum, by frozen waves, has a mode of 370i cm⁻¹ at q = (1/4, 1/4, 0), so the crystal may distort at 0 K, and all of this is for the undistorted structure. r²SCAN can invent an imaginary mode in a magnetic metal: in our test it gave a stable ferromagnet (hcp Co) a large one, in two programs."]}, "run_times": {"this_property": ["r²SCAN finite-difference Γ-point phonons with their ground state (11 atoms, 675 k-points, spin-polarised): 12 min on 16 vCPUs (AMD EPYC)."]}}